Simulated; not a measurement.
{"material": "Pb(001) on Ti-ended Ti₂AlC(0001) (211 MAX structure)", "family": "metal films on conducting carbides and nitrides", "design": {"metal": "Pb(001)", "substrate": "Ti2AlC(0001):Ti"}, "interface": "Pb(001) on Ti-ended Ti₂AlC(0001) (211 MAX structure)", "metal_structure": "fcc", "model": "A clean film on a clean face, at 0 K. It is strained to a common cell with at least six of its atoms to a layer, and never to a smaller one or a multiple of that, even where the two lattices match, so it usually meets the face at many different sites. The work of adhesion is the work to part them, or twice the metal's surface energy if that is less. The contact angle follows from it by the Young–Dupré equation.", "method": "r²SCAN+rVV10 with PAW at 450 eV, in the DFT code. The learned potential PET-MAD searched for the face's reconstruction and the film's placing, and DFT relaxed the lowest that it found, with the ceramic's lower half held and the film's outer layers rigid. There is no dipole correction. Each material's crystal and surface energy, and an insulator's band edges, were calculated once beforehand, and aren't among this design's timed runs.", "check_against_measurements": {"summary": "The work of adhesion was compared with published wetting, mostly read at second hand (Samsonov 1980, Xiao 1996, Nicholas 1998, Frage 2002, and others). Nearly all is of liquid drops, whose works were divided by 0.78, the median ratio of the liquids' measured tensions to the calculated surface energies. Only six pairs on these crystals were scored, too few for a verdict. Changes between Ag, Cu, Co and Ni on TiN were 0.89 J/m² off, against 1.68 for predicting none. The one change of substrate was 2.7 J/m² off, against a single doubtful angle for Co on ZrN, so the least change is supported only for a change of metal. On TiN and TiC, Ag, Cu, Co and Sn came out 0.5 to 1.2 J/m² too high. Pairs that reacted in the laboratory or were disputed were left out, though some are allowed here, such as Co on TiC. The angle was not scored, and the height is unchecked. Those six are all on the rock salt structure. Two that were found later, Cu on Mo₂C and Ag on Ti₂SnC, were missed by 0.1 and 0.2 J/m². The second was calculated to wet fully, so its value is just twice silver's surface energy. The other structures are unchecked, as are films of Sb, Bi and compounds.", "properties": {"work of adhesion": {"bar": "missed, with an error in a change of 1.30 J/m² where at most 0.45 was allowed, on 4 independent changes where 8 were needed", "least_change_taken_as_resolved": "1.5 J/m²"}}}, "warnings": ["This face's ending names its highest atoms, or an ionic crystal's highest cation, which needn't make up its whole outer plane."], "caution": "Some of these results are doubtful; see the notes after them.", "work_of_adhesion_J_per_m2": 0.93, "work_to_part_J_per_m2": 2.58, "work_to_part_before_sides_relax_J_per_m2": 2.99, "work_to_part_by_PET_MAD_J_per_m2": 2.32, "given_back_as_sides_relax_J_per_m2": {"film": 0.38, "ceramic": 0.02}, "contact_angle_degrees": 0, "metal_surface_energy_J_per_m2": 0.47, "ceramic_surface_energy_mean_of_both_faces_J_per_m2": 2.33, "first_layer_above_highest_ceramic_atom_angstrom": 2.37, "first_layer_to_nearest_ceramic_atom": {"Pb–Al": {"least_angstrom": 7.12, "mean_angstrom": 7.14, "film_atoms": 8, "film_atoms_near_the_least": 8, "near_means_within_angstrom": 0.35}, "Pb–Ti": {"least_angstrom": 2.8, "mean_angstrom": 2.85, "film_atoms": 8, "film_atoms_near_the_least": 8, "near_means_within_angstrom": 0.35}, "Pb–C": {"least_angstrom": 3.61, "mean_angstrom": 3.75, "film_atoms": 8, "film_atoms_near_the_least": 8, "near_means_within_angstrom": 0.35}}, "in_the_top_angstrom_of_a_cell_of_the_bare_face": "1 Ti", "area_angstrom2": 96.6, "film_principal_strains": [0.0395, -0.053], "angle_as_laid_between_film_shortest_in_plane_bond_and_face_shortest_repeat_degrees": 5.2, "k_mesh": [3, 2, 1], "crystals": ["Ti₂AlC is indexed in P63/mmc, with a = 3.049 Å, c = 13.687 Å, as DFT relaxed it. It started from the Materials Project's entry mp-12990, which PET-MAD relaxed first."], "structure_relaxed_by_PET_MAD": {"cell_angstrom": [[1.525, 7.923, 0.0], [-12.198, 0.0, 0.0], [0.0, 0.0, 32.848]], "elements": ["Al", "Al", "Al", "Al", "Al", "Al", "Al", "Al", "Al", "Al", "Al", "Al", "Ti", "Ti", "Ti", "Ti", "Ti", "Ti", "Ti", "Ti", "Ti", "Ti", "Ti", "Ti", "C", "C", "C", "C", "C", "C", "C", "C", "C", "C", "C", "C", "Ti", "Ti", "Ti", "Ti", "Ti", "Ti", "Ti", "Ti", "Ti", "Ti", "Ti", "Ti", "Al", "Al", "Al", "Al", "Al", "Al", "Al", "Al", "Al", "Al", "Al", "Al", "Ti", "Ti", "Ti", "Ti", "Ti", "Ti", "Ti", "Ti", "Ti", "Ti", "Ti", "Ti", "C", "C", "C", "C", "C", "C", "C", "C", "C", "C", "C", "C", "Ti", "Ti", "Ti", "Ti", "Ti", "Ti", "Ti", "Ti", "Ti", "Ti", "Ti", "Ti", "Pb", "Pb", "Pb", "Pb", "Pb", "Pb", "Pb", "Pb", "Pb", "Pb", "Pb", "Pb", "Pb", "Pb", "Pb", "Pb", "Pb", "Pb", "Pb", "Pb", "Pb", "Pb", "Pb", "Pb", "Pb", "Pb", "Pb", "Pb", "Pb", "Pb", "Pb", "Pb"], "positions_angstrom": [[-3.05, 1.76, 5.5], [-6.099, 1.76, 5.5], [-9.149, 1.76, 5.5], [-0.0, 1.76, 5.5], [-4.574, 4.401, 5.5], [-7.624, 4.401, 5.5], [-10.673, 4.401, 5.5], [-1.525, 4.401, 5.5], [-3.05, 7.042, 5.5], [-6.099, 7.042, 5.5], [-9.149, 7.042, 5.5], [-0.0, 7.042, 5.5], [-1.525, 0.88, 7.73], [-4.575, 0.88, 7.73], [-7.624, 0.88, 7.73], [-10.674, 0.88, 7.73], [-3.05, 3.521, 7.73], [-6.099, 3.521, 7.73], [-9.149, 3.521, 7.73], [-0.001, 3.521, 7.73], [-1.525, 6.162, 7.73], [-4.575, 6.162, 7.73], [-7.624, 6.162, 7.73], [-10.674, 6.162, 7.73], [1.524, 7.922, 8.892], [-1.525, 7.922, 8.892], [-4.574, 7.922, 8.892], [-7.624, 7.922, 8.892], [-1.525, 2.641, 8.892], [-4.574, 2.641, 8.892], [-7.624, 2.641, 8.892], [-10.673, 2.641, 8.892], [-0.0, 5.282, 8.892], [-3.05, 5.282, 8.892], [-6.099, 5.282, 8.892], [-9.149, 5.282, 8.892], [-3.049, 1.76, 10.03], [-6.099, 1.76, 10.03], [-9.148, 1.76, 10.03], [0.0, 1.76, 10.03], [-4.574, 4.401, 10.03], [-7.624, 4.401, 10.03], [-10.673, 4.401, 10.03], [-1.525, 4.401, 10.03], [-3.049, 7.042, 10.03], [-6.099, 7.042, 10.03], [-9.148, 7.042, 10.03], [0.0, 7.042, 10.03], [-1.527, 0.879, 12.325], [-4.552, 0.879, 12.306], [-7.627, 0.883, 12.288], [-10.697, 0.881, 12.307], [-3.034, 3.521, 12.316], [-6.089, 3.53, 12.291], [-9.167, 3.522, 12.3], [-0.012, 3.519, 12.321], [-1.518, 6.161, 12.322], [-4.556, 6.166, 12.3], [-7.635, 6.164, 12.294], [-10.694, 6.162, 12.314], [-3.03, 1.759, 14.617], [-6.091, 1.763, 14.536], [-9.164, 1.752, 14.552], [-0.014, 1.755, 14.619], [-4.558, 4.413, 14.564], [-7.626, 4.397, 14.545], [-10.692, 4.387, 14.595], [-1.517, 4.404, 14.624], [-3.029, 7.043, 14.592], [-6.093, 7.038, 14.538], [-9.172, 7.029, 14.574], [-0.006, 7.043, 14.628], [-0.008, -0.004, 15.781], [-3.046, 0.002, 15.784], [-6.103, 0.009, 15.696], [-9.146, -0.026, 15.67], [-1.516, 2.643, 15.785], [-4.58, 2.657, 15.711], [-7.622, 2.631, 15.664], [-10.674, 2.625, 15.745], [0.002, 5.278, 15.785], [-3.05, 5.294, 15.764], [-6.096, 5.287, 15.687], [-9.147, 5.252, 15.701], [-1.526, 0.886, 16.966], [-4.622, 0.907, 16.838], [-7.635, 0.88, 16.807], [-10.633, 0.846, 16.85], [-3.077, 3.54, 16.875], [-6.109, 3.527, 16.816], [-9.12, 3.484, 16.852], [0.012, 3.512, 16.935], [-1.532, 6.168, 16.934], [-4.597, 6.192, 16.848], [-7.622, 6.138, 16.831], [-10.646, 6.134, 16.879], [-3.366, 12.788, 19.349], [-5.239, 10.156, 19.305], [-7.249, 7.518, 19.332], [-7.869, 12.704, 19.385], [-9.915, 9.664, 19.42], [-11.972, 6.686, 19.439], [-12.455, 11.59, 19.426], [-2.866, 7.677, 19.374], [-0.899, 4.998, 22.134], [-1.662, 9.966, 22.078], [-3.585, 6.981, 22.291], [-4.253, 12.031, 22.218], [-6.233, 8.988, 22.054], [-8.447, 6.142, 22.107], [-8.854, 11.032, 22.14], [-11.106, 8.181, 22.125], [-1.9, 12.538, 24.871], [-3.996, 9.568, 24.871], [-6.093, 6.596, 24.871], [-6.665, 11.548, 24.871], [-8.761, 8.577, 24.871], [-10.858, 5.606, 24.871], [-11.429, 10.558, 24.871], [-1.328, 7.587, 24.871], [-1.042, 5.111, 27.348], [-1.614, 10.063, 27.348], [-3.71, 7.092, 27.348], [-4.282, 12.043, 27.348], [-6.379, 9.072, 27.348], [-8.475, 6.101, 27.348], [-9.047, 11.053, 27.348], [-11.143, 8.082, 27.348]]}, "structure_relaxed_by_DFT": {"cell_angstrom": [[1.525, 7.923, 0.0], [-12.198, 0.0, 0.0], [0.0, 0.0, 32.848]], "elements": ["Al", "Al", "Al", "Al", "Al", "Al", "Al", "Al", "Al", "Al", "Al", "Al", "Ti", "Ti", "Ti", "Ti", "Ti", "Ti", "Ti", "Ti", "Ti", "Ti", "Ti", "Ti", "C", "C", "C", "C", "C", "C", "C", "C", "C", "C", "C", "C", "Ti", "Ti", "Ti", "Ti", "Ti", "Ti", "Ti", "Ti", "Ti", "Ti", "Ti", "Ti", "Al", "Al", "Al", "Al", "Al", "Al", "Al", "Al", "Al", "Al", "Al", "Al", "Ti", "Ti", "Ti", "Ti", "Ti", "Ti", "Ti", "Ti", "Ti", "Ti", "Ti", "Ti", "C", "C", "C", "C", "C", "C", "C", "C", "C", "C", "C", "C", "Ti", "Ti", "Ti", "Ti", "Ti", "Ti", "Ti", "Ti", "Ti", "Ti", "Ti", "Ti", "Pb", "Pb", "Pb", "Pb", "Pb", "Pb", "Pb", "Pb", "Pb", "Pb", "Pb", "Pb", "Pb", "Pb", "Pb", "Pb", "Pb", "Pb", "Pb", "Pb", "Pb", "Pb", "Pb", "Pb", "Pb", "Pb", "Pb", "Pb", "Pb", "Pb", "Pb", "Pb"], "positions_angstrom": [[-3.05, 1.76, 5.5], [-6.099, 1.76, 5.5], [-9.149, 1.76, 5.5], [-0.0, 1.76, 5.5], [-4.574, 4.401, 5.5], [-7.624, 4.401, 5.5], [-10.673, 4.401, 5.5], [-1.525, 4.401, 5.5], [-3.05, 7.042, 5.5], [-6.099, 7.042, 5.5], [-9.149, 7.042, 5.5], [-0.0, 7.042, 5.5], [-1.525, 0.88, 7.73], [-4.575, 0.88, 7.73], [-7.624, 0.88, 7.73], [-10.674, 0.88, 7.73], [-3.05, 3.521, 7.73], [-6.099, 3.521, 7.73], [-9.149, 3.521, 7.73], [-0.001, 3.521, 7.73], [-1.525, 6.162, 7.73], [-4.575, 6.162, 7.73], [-7.624, 6.162, 7.73], [-10.674, 6.162, 7.73], [1.524, 7.922, 8.892], [-1.525, 7.922, 8.892], [-4.574, 7.922, 8.892], [-7.624, 7.922, 8.892], [-1.525, 2.641, 8.892], [-4.574, 2.641, 8.892], [-7.624, 2.641, 8.892], [-10.673, 2.641, 8.892], [-0.0, 5.282, 8.892], [-3.05, 5.282, 8.892], [-6.099, 5.282, 8.892], [-9.149, 5.282, 8.892], [-3.049, 1.76, 10.03], [-6.099, 1.76, 10.03], [-9.148, 1.76, 10.03], [0.0, 1.76, 10.03], [-4.574, 4.401, 10.03], [-7.624, 4.401, 10.03], [-10.673, 4.401, 10.03], [-1.525, 4.401, 10.03], [-3.049, 7.042, 10.03], [-6.099, 7.042, 10.03], [-9.148, 7.042, 10.03], [0.0, 7.042, 10.03], [-1.526, 0.863, 12.326], [-4.554, 0.869, 12.309], [-7.626, 0.878, 12.29], [-10.702, 0.87, 12.307], [-3.034, 3.508, 12.317], [-6.09, 3.522, 12.292], [-9.169, 3.517, 12.3], [-0.012, 3.503, 12.323], [-1.518, 6.148, 12.324], [-4.554, 6.164, 12.3], [-7.634, 6.161, 12.295], [-10.697, 6.146, 12.317], [-3.036, 1.75, 14.606], [-6.094, 1.758, 14.533], [-9.17, 1.742, 14.543], [-0.018, 1.746, 14.614], [-4.562, 4.408, 14.555], [-7.63, 4.389, 14.536], [-10.694, 4.379, 14.596], [-1.515, 4.394, 14.619], [-3.028, 7.038, 14.591], [-6.095, 7.034, 14.535], [-9.173, 7.02, 14.571], [-0.008, 7.035, 14.625], [-0.012, -0.011, 15.787], [-3.048, -0.003, 15.794], [-6.1, 0.008, 15.705], [-9.151, -0.037, 15.676], [-1.526, 2.634, 15.79], [-4.591, 2.65, 15.714], [-7.627, 2.618, 15.666], [-10.678, 2.615, 15.751], [-0.0, 5.27, 15.795], [-3.053, 5.283, 15.763], [-6.096, 5.282, 15.682], [-9.146, 5.244, 15.71], [-1.531, 0.879, 16.942], [-4.612, 0.906, 16.836], [-7.639, 0.864, 16.787], [-10.639, 0.839, 16.846], [-3.092, 3.522, 16.848], [-6.122, 3.529, 16.794], [-9.122, 3.467, 16.829], [0.006, 3.503, 16.918], [-1.531, 6.153, 16.918], [-4.591, 6.182, 16.832], [-7.612, 6.12, 16.82], [-10.644, 6.132, 16.87], [-3.507, 12.798, 19.282], [-5.104, 10.036, 19.252], [-7.486, 7.668, 19.281], [-7.855, 12.725, 19.308], [-9.983, 9.759, 19.366], [-11.957, 6.747, 19.349], [-12.513, 11.685, 19.346], [-2.922, 7.55, 19.333], [-0.937, 5.154, 22.014], [-1.555, 10.108, 21.99], [-3.61, 7.104, 22.285], [-4.217, 12.055, 22.186], [-6.294, 9.085, 22.005], [-8.45, 6.129, 22.077], [-8.905, 11.113, 22.124], [-11.091, 8.185, 22.05], [-1.882, 12.551, 24.757], [-3.978, 9.58, 24.757], [-6.074, 6.609, 24.757], [-6.646, 11.56, 24.757], [-8.743, 8.589, 24.757], [-10.839, 5.618, 24.757], [-11.411, 10.57, 24.757], [-1.31, 7.599, 24.757], [-1.024, 5.123, 27.234], [-1.596, 10.075, 27.234], [-3.692, 7.104, 27.234], [-4.264, 12.055, 27.234], [-6.36, 9.084, 27.234], [-8.457, 6.114, 27.234], [-9.029, 11.065, 27.234], [-11.125, 8.094, 27.234]]}, "work_of_adhesion_is_capped": "The calculated work to part is larger than the metal's own work of cohesion, so the work of adhesion is the latter. The work to part is the interface's, and a margin of under about 0.1 J/m² doesn't settle which would break first.", "notes_on_the_results": {"warnings": ["The first layer's atoms have moved sideways against one another by 0.5 Å in rms, so that layer has turned or rearranged under the rest of the film, and the results are for that structure. In PET-MAD this placing takes 2.32 J/m² to part, against a median of 2.27 for all 16."]}, "run_times": ["search of a film's placings with PET-MAD (128 atoms): 66 s on 16 vCPUs (Intel Xeon).", "r²SCAN+rVV10 relaxation of a slab, 6 runs (32 to 128 atoms): 34 to 824 s each on 16 vCPUs (AMD EPYC, Intel Xeon)."]}